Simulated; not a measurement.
{"formula": "NaPrTe2", "space_group": "Fd-3m", "property": "point defect", "of": {"defect": "Sb on Te's site"}, "method": {"name": "HSE06 supercell at one k-point, with the atoms held where r²SCAN+rVV10 left them after a search in PBEsol, and corrected for its size", "program": "VASP 6.6.1, with our DFT code for the band gap and the permittivities, and pydefect 0.10.1 for the correction", "known_error": "Only two deep acceptors' levels were checked, which were 0.06 and 0.13 eV deeper than measured; it binds localised holes less deeply than our study in r²SCAN, by up to 2 eV in the widest gaps."}, "notes": ["Charges from +3 to −1 were calculated, in a supercell of 64 atoms whose images lie 12.9 Å apart. There, at one mean-value k-point, away from Γ, VASP relaxed 18 defect structures with PBEsol, and then, with r²SCAN+rVV10, the best at each charge that the defect held. A relaxation stops, often at its first step in the second functional, once it is predicted to gain under 4 meV more in the first or 8 meV in the second, and that gain is counted. One that runs out of steps may have up to 50 meV left. The size correction (after Kumagai and Oba) uses a static permittivity of 15.7.", "Only the nearest neighbours are listed, so longer bonds may be left out.", "The remaining notes are on the crystal's structure and ground state.", "Pr is calculated as trivalent, with its 4f electrons held in the core, so their moment and levels are left out. Its PAW file is pslibrary's, regenerated with an added f projector that was set by agreement with VASP.", "The gap in r²SCAN+rVV10 is typically 20 to 30% too narrow, by our tests.", "With spin–orbit coupling a gap in r²SCAN+rVV10 is usually too narrow, so it needn't be nearer the real one than the gap without.", "The ground state's values with spin–orbit coupling are our DFT code's without it, plus the changes that VASP finds in r²SCAN, since our DFT code can't add it with our PAW files that hold 4f electrons in the core."], "caution": "Some of these results are doubtful; see the notes after them.", "structure": {"origin_choice": 2, "cell": {"a": 12.869}, "sites": [["Na", "16c", 0, 0, 0], ["Pr", "16d", 0.5, 0.5, 0.5], ["Te", "32e", 0.2516, 0.2516, 0.2516]], "relaxed_in": "r²SCAN+rVV10", "starting_structure": "a measured one from the Crystallography Open Database"}, "values": {"host_band_gap_eV": 1.62, "stable_charges": [3, 1, 0, -1], "further_charges_may_be_stable": true, "transition_levels": [{"charges": "+3/+1", "above_valence_band_eV": 0.1, "below_conduction_band_eV": 1.52}, {"charges": "+1/0", "above_valence_band_eV": 0.37, "below_conduction_band_eV": 1.26}, {"charges": "0/-1", "above_valence_band_eV": 0.6, "below_conduction_band_eV": 1.02}]}, "ground_state": {"method": "r²SCAN+rVV10", "program": "our DFT code", "energy_above_hull_meV_per_atom": 0, "magnetic_order_without_4f_moments": "none"}, "notes_on_the_results": {"notes": ["VASP then ran HSE06 on six of the defect's structures and on the perfect cell, with the atoms held. Those are the states that were stable in r²SCAN or might become so, and the hybrid hasn't tested any other charge. The valence-band top is the perfect cell's highest level, moved by r²SCAN's step from its k-point to the true top, and the gap of 1.6 eV is HSE06's by our DFT code. These values leave out spin–orbit coupling, which narrows the ground state's gap by 0.29 eV. The 4f electrons of Pr are held in the core, so any band edge, level or trapping that they would bring is left out.", "As the Fermi level rises through the gap, the defect's charge goes from +3 to +1, then 0, then −1. (+3/+1) lies 0.10 eV above the valence-band top and 1.52 eV below the conduction-band bottom. It takes more than one electron at once, but there the charge +2 lies 0.01 eV higher, so near that a negative U isn't shown. (+1/0) lies 0.37 eV above the valence-band top and 1.26 eV below the conduction-band bottom. (0/−1) lies 0.60 eV above the valence-band top and 1.02 eV below the conduction-band bottom.", "Counting from the valence-band top, the study from r²SCAN+rVV10's energies, in the same gap, has (+2/0) unsettled at 0.09 eV; (0/−1) at 0.67 eV. That study's energy at a charge of 0 isn't plain r²SCAN's, whose self-interaction tends to spread a carrier. The trapped hole's energy is taken from its orbital, as calculated in the same structure without that carrier.", "At a charge of −1, it has 3 Pr at 3.11 Å and 3 Na at 3.18 Å, where Te had 3 Pr at 3.20 Å and 3 Na at 3.24 Å. At a charge of 0, with one unpaired electron and 59% of the atoms' spin on one Sb, it has 3 Pr at 3.21 Å and 3 Na at 3.25 Å, where Te had 3 Pr at 3.20 Å and 3 Na at 3.24 Å. At a charge of +1, it has 1 Te at 2.99 Å, 3 Pr at 3.15 to 3.31 Å and 1 Na at 3.27 Å, where Te had 3 Pr at 3.20 Å and 3 Na at 3.24 Å (of which 2 Na are now 3.70 Å away), and lies 0.7 Å off the site, and one Te atom has moved 0.8 Å towards the defect's site. At a charge of +3, it has 2 Te at 2.86 to 2.89 Å, 2 Pr at 3.07 to 3.28 Å and 1 Na at 3.31 Å, where Te had 3 Pr at 3.20 Å and 3 Na at 3.24 Å (of which 2 Na are now 4.05 to 4.29 Å away and 1 Pr is now 4.09 Å away), and lies 1.5 Å off the site, and one Pr atom has moved 1.0 Å away from the defect's site.", "With self-interaction taken out, the study in r²SCAN traps a hole 0.67 eV from the valence-band top, at a charge of 0. Methods can differ by half an eV or more on such a carrier, even on one structure.", "That near the valence-band top, and at so high a charge, (+3/+1) may not lie in the gap at all, given the error of the correction for the cell's size.", "The charge 0 is stable by only 0.11 eV, which is within this method's error, so it may not be stable at all.", "The remaining notes are on the crystal's structure and ground state.", "The ground state's band edges weren't searched for again with spin–orbit coupling, so its gap with that may be too wide."]}, "run_times": {"this_property": ["Our DFT code, r²SCAN single point, 2 runs (16 atoms): 5 s (16 k-points) and 10 s (4×4×4 k-mesh) on 4 vCPUs.", "Our DFT code, r²SCAN single point with band energies, 3 runs (16 atoms): from 9 s (16 k-points, bands at 2 k-points) to 35 s (16 k-points, bands at 22 k-points) on 4 vCPUs (Intel Xeon), summing to 59 s.", "Our DFT code, HSE06 single point (16 atoms, 3×3×3 k-mesh): 66 s on 16 vCPUs (Intel Xeon).", "Our DFT code, r²SCAN DFPT Γ-point phonons, permittivity and Born charges with their ground state (16 atoms, 4×4×4 k-mesh, 6×6×6 k-mesh for the field's response in a reduced basis): 2.1 min on one H100 GPU.", "pydefect, finite-size charge corrections, 30 runs: 2 to 3 s each on 4 vCPUs, summing to 64 s.", "Its runs, timed or not, include those on the perfect crystal, and the semilocal search for the defect's structures."]}}